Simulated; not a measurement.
{"formula": "MoO3", "space_group": "Pna2_1", "property": "electric field gradients and quadrupole couplings", "method": {"name": "r²SCAN", "program": "dft", "known_error": "In our tests on 74 crystals, 83 quadrupole couplings of various elements lay typically 10% from the measured ones, and within 25% four times in five, though small ones can be far off."}, "notes": ["The gradients are for atoms at rest. Vzz is the tensor's principal value of largest size. A coupling is the size of eQVzz/h, for the isotope's tabulated quadrupole moment Q (Stone, IAEA, INDC(NDS)-0833, 2021). A site's number counts its element's sites in the structure's order.", "The remaining notes are on the crystal's structure and ground state.", "The gap in r²SCAN is typically 20 to 30% too narrow, by our tests."], "values": {"sites": {"Mo": {"Vzz_1e21_V_per_m2": -9.14, "asymmetry": 0.71, "isotope": "95Mo", "quadrupole_coupling_size_MHz": 4.86, "highest_NQR_line_MHz": 1.35}, "O1": {"Vzz_1e21_V_per_m2": 6.64, "asymmetry": 0.14, "Vzz_axis": "along c", "isotope": "17O", "quadrupole_coupling_size_MHz": 4.11, "highest_NQR_line_MHz": 1.23}, "O2": {"Vzz_1e21_V_per_m2": 1.73, "asymmetry": 0.77, "Vzz_axis": "at 31° to its shortest bond (to Mo)", "isotope": "17O", "quadrupole_coupling_size_MHz": 1.07, "highest_NQR_line_MHz": 0.294}, "O3": {"Vzz_1e21_V_per_m2": -2.23, "asymmetry": 0.68, "Vzz_axis": "at 71° to its shortest bond (to Mo)", "isotope": "17O", "quadrupole_coupling_size_MHz": 1.38, "highest_NQR_line_MHz": 0.385}}}, "structure": {"cell": {"a": 5.587, "b": 5.423, "c": 7.164}, "sites": [["Mo", "4a", 0.0834, 0.006, 0], ["O", "4a", 0.0083, 0.9309, 0.2479], ["O", "4a", 0.1987, 0.2867, 0.4594], ["O", "4a", 0.2512, 0.7711, 0.5362]], "relaxed_in": "r²SCAN", "starting_structure": "a calculated one from the Alexandria database"}, "ground_state": {"method": "r²SCAN", "program": "dft", "energy_above_hull_meV_per_atom": 0, "magnetic_order": "none"}, "notes_on_the_results": {"notes": ["By Löwdin's projections, O1's p orbital along the axis of Vzz holds 1.50 electrons, and the two across it 1.67 each on average; O2's p orbital along the axis of Vzz holds 1.55 electrons, and the two across it 1.58 each on average; O3's p orbital along the axis of Vzz holds 1.61 electrons, and the two across it 1.55 each on average. These counts move charge from anions to cations, so they compare only between sites with like neighbours, and to about 0.03 electron. In our tests an imbalance of under 0.2 electron followed the gradient poorly."]}, "run_times": {"this_property": ["r²SCAN single point with electric field gradients (16 atoms, 200 k-points): 19 s on 4 vCPUs (AMD EPYC).", "r²SCAN single point (16 atoms, 200 k-points): 30 s on 4 vCPUs (AMD EPYC).", "Together these used 3.3 vCPU-minutes."]}}